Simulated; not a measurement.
{"formula": "CaAl2Si2O8", "space_group": "P-3c1", "property": "band gap", "method": {"name": "HSE06, without phonons or spin–orbit coupling, but for the values that name the coupling", "program": "dft"}, "structure": {"cell": {"a": 5.111, "c": 14.725}, "sites": [["Ca", "2b", 0, 0, 0], ["Al", "4d", "1/3", "2/3", 0.1409], ["Si", "4d", "1/3", "2/3", 0.3641], ["O", "4d", "1/3", "2/3", 0.2565], ["O", "12g", 0.0135, 0.3908, 0.4034]], "relaxed_in": "r²SCAN", "starting_structure": "a calculated one from the Materials Project"}, "values": {"band_gap_eV": 6.64, "gap_type": "direct", "valence_top_at": "Γ", "conduction_bottom_at": "Γ", "least_direct_gap_eV": 6.64, "band_gap_with_spin_orbit_eV": 6.64}, "ground_state": {"method": "r²SCAN", "program": "dft", "energy_above_hull_meV_per_atom": 1, "band_gap_eV": 5.51, "magnetic_order": "none"}, "notes_on_the_results": {"notes": ["Spin–orbit coupling doesn't change the gap in r²SCAN on this structure, and so is taken not to change HSE06's."], "on_the_method": {"known_error": "In our tests on 19 crystals other than halides to which it gave over 6 eV, HSE06 missed the measured gap, mostly an edge of absorption, by 0.65 eV on average, and was usually too narrow."}}, "run_times": {"this_property": ["HSE06 single point with band energies (26 atoms, 36 k-points, bands at 3 k-points): 29 s on 16 vCPUs (AMD EPYC).", "r²SCAN+SOC single point with band energies (26 atoms, 36 k-points, with a search for the band edges over many further k-points): 15 s on 16 vCPUs (AMD EPYC).", "Together these used 12 vCPU-minutes.", "Of these, the runs added for a study of the band edges with spin–orbit coupling (methods run: r²SCAN+SOC) used 4.0 vCPU-minutes.", "A calculation may also rest on runs that weren't added for it."]}}